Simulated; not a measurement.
{"material": "amorphous SiO₂/largely crystalline HfO₂ with an oxide layer of 75% Ca and 25% Ra", "family": "dipole layers between amorphous silica and largely crystalline hafnia", "design": {"dopant": "Ca", "codopant": "Ra", "share": 25}, "added_cations_1e14_per_cm2": {"Ca": 5.44, "Ra": 1.81}, "method": "Learned potentials made this structure. NEP89 quenched the two films, and PET-MAD relaxed them, and then, with every mass set to 25 u, melted the middle of the stack at 5000 K, held it at 3200 K for 4.5 ps, cooled it to 1400 K in 9 ps and then to 100 K, and relaxed it. r²SCAN at 500 eV (PAW, Γ point, dipole correction) then relaxed it for up to 12 steps, towards 0.12 eV/Å. Atoms tagged 0 stayed where the potentials put them, and those tagged 2 moved as one body. The undoped stacks' and crystalline oxides' values were calculated beforehand in the DFT code, with the same PAW files. A threshold shift is the vacuum step of a blank, which is the same stack with a layer of HfO₂, less this stack's.", "check_against_measurements": "This method missed its check: for six elements, differences between mean shifts were 0.32 V off, where 0.25 was allowed and predicting no change gives 0.44. That supports a large change's direction, and not its size. The other quantities are unchecked. No measured shift was compared for Ca. No measured shift was compared for Ra.", "limits": "There is no silicon channel, gate metal or fixed charge, and the layer was put at the interface by hand. The potentials have no explicit long-range electrostatics. PET-MAD's energies favour large dipoles more than r²SCAN's do, so it probably exaggerates differences between layers. The slab's free faces can set its gap. The melt's height is fixed by an assumed volume for each oxide, which the added thickness mostly repeats.", "note": "This is one small glass. Its step scatters from glass to glass by 0.6 to 1.2 V, depending on the layer, so only the mean of many is a prediction. A state's shares are as the DFT code divides it among the atoms, and another division would give other shares.", "zero_of_the_shifts": "The blank only adds HfO₂ to HfO₂, which should shift nothing, yet its vacuum step lies 0.26 ± 0.05 V from that of the stack with no layer, for an unknown cause. So the zero of these shifts is unsure by about that much, and those from the blank were mostly more negative than the measured ones.", "threshold_shift_of_all_cells_V": {"mean": -1.107, "standard_error": 0.083, "cells": 127, "mean_from_the_stack_with_no_layer": -0.846}, "r2SCAN": {"vacuum_step_hafnia_less_silica_eV": 0.704, "slab_gap_eV": 3.4, "highest_filled_state_shares": {"Si": 0.0, "O": 0.95, "Hf": 0.05, "Ca": 0.0, "Ra": 0.0}, "lowest_empty_state_shares": {"Si": 0.18, "O": 0.65, "Hf": 0.0, "Ca": 0.14, "Ra": 0.03}, "threshold_shift_V": -2.231, "largest_force_left_eV_per_angstrom": 0.45, "dopants": {"Ca": {"effective_coordination_number": 4.56, "oxygen_bond_angstrom": 2.314, "share_of_its_oxygens_on_Si": 0.65, "share_of_its_oxygens_on_Hf": 0.43}, "Ra": {"effective_coordination_number": 5.11, "oxygen_bond_angstrom": 2.69, "share_of_its_oxygens_on_Si": 0.5, "share_of_its_oxygens_on_Hf": 0.6}}, "Si_O_Si_bridges": 44, "oxygens_on_one_Si": 9, "O_O_bonds": 0}, "structure_from_the_learned_potentials": {"cell_angstrom": [10.5, 10.5, 29.0], "elements": "Si Si O O Si O Si O Si Si O O O O O O Si O O Si O O Si O O O O O Si O O O O Si O O Si Si O O Si O Si Si O O Si Si O O O O O O Si O O O O O O O Si O O Si O Si Si O O Si O O O Hf Hf O Hf Hf O Hf Hf O O O O O O Hf O O O O O O O O O Hf Hf O O O Hf Hf O O O Hf O O O O Hf O Hf O O Hf Hf O Hf Hf Hf Hf O O O O O Hf O Hf O O O O O Hf O O O Hf Ca O Ca O O O Ca Ca Ra O O Ca Ra O O Ca", "tags": "1010111100011110001000011011000000011001111000111010100111000110000100011122122211121221221112212221211211121222212111221211212111222211212111221111111111111111", "positions_angstrom": [[9.775, 4.944, 10.636], [3.743, 7.962, 6.2], [9.394, 8.962, 10.569], [6.683, 7.696, 8.095], [7.928, 6.225, 15.087], [1.265, 7.909, 9.519], [8.663, 4.29, 12.638], [2.711, 5.626, 9.27], [7.82, 4.75, 7.253], [2.595, 2.684, 7.53], [5.491, 1.182, 6.366], [7.352, 10.48, 14.308], [5.288, 8.794, 13.834], [5.958, 4.272, 12.509], [6.872, 9.699, 9.768], [7.615, 5.301, 8.772], [2.109, 6.927, 8.51], [10.08, 1.79, 8.366], [6.098, 6.494, 10.581], [6.416, 6.373, 8.98], [4.412, 10.348, 8.329], [3.906, 3.559, 7.849], [4.159, 0.345, 6.792], [8.808, 2.711, 12.941], [10.321, 0.71, 13.577], [9.396, 4.462, 7.09], [5.124, 1.326, 15.232], [4.979, 0.45, 10.923], [6.806, 7.455, 6.483], [1.114, 6.364, 7.378], [6.284, 1.548, 8.863], [2.072, 2.208, 8.966], [2.573, 7.153, 5.348], [4.028, 4.717, 8.97], [5.128, 5.672, 8.317], [0.182, 3.966, 9.741], [10.122, 7.911, 9.567], [6.64, 1.864, 7.298], [7.368, 5.939, 6.228], [10.17, 4.928, 12.262], [6.501, 0.563, 15.651], [9.344, 6.169, 15.769], [9.653, 1.382, 12.323], [9.496, 8.738, 6.555], [3.752, 9.564, 5.9], [1.523, 3.654, 6.856], [5.196, 5.353, 11.598], [0.522, 2.371, 9.563], [4.608, 4.248, 10.421], [0.493, 5.216, 5.16], [7.263, 8.894, 12.193], [6.892, 3.44, 7.02], [8.255, 4.35, 11.029], [9.544, 8.254, 8.116], [1.056, 6.641, 5.786], [9.734, 6.426, 10.06], [8.357, 0.691, 11.484], [0.176, 1.74, 11.033], [3.296, 7.754, 7.765], [2.926, 1.389, 6.639], [8.011, 1.134, 6.9], [4.228, 6.398, 12.282], [6.879, 8.996, 13.822], [10.473, 7.84, 5.603], [5.292, 7.533, 5.868], [9.605, 1.288, 6.872], [10.063, 10.273, 6.49], [5.556, 0.192, 9.47], [0.107, 3.94, 6.152], [7.954, 8.522, 6.013], [10.096, 2.412, 5.764], [7.994, 9.684, 10.974], [5.668, 7.461, 18.144], [8.509, 9.236, 19.97], [1.955, 4.015, 22.023], [8.675, 0.514, 23.405], [7.15, 2.21, 18.478], [4.673, 7.52, 21.829], [3.428, 0.516, 23.414], [6.089, 2.266, 22.304], [1.545, 9.475, 16.3], [1.796, 9.309, 18.47], [1.799, 2.302, 18.436], [9.926, 4.019, 21.818], [0.483, 4.045, 18.12], [9.924, 0.517, 21.822], [4.724, 2.27, 23.781], [3.326, 5.766, 19.869], [4.674, 0.52, 21.826], [0.842, 5.766, 22.304], [3.001, 7.585, 18.122], [5.808, 9.217, 20.135], [0.582, 2.318, 20.13], [9.923, 7.518, 21.819], [1.954, 7.518, 22.024], [3.037, 0.536, 18.103], [9.972, 2.269, 23.778], [7.532, 9.267, 23.828], [7.532, 5.762, 23.833], [7.011, 9.267, 18.442], [6.089, 9.266, 22.306], [0.572, 5.751, 20.113], [6.396, 9.628, 16.433], [2.281, 2.267, 23.84], [9.611, 7.518, 19.701], [9.634, 0.46, 19.743], [1.497, 2.043, 16.338], [2.282, 9.267, 23.839], [0.558, 9.263, 20.16], [3.426, 7.517, 23.416], [7.204, 0.516, 22.013], [4.674, 4.024, 21.829], [1.954, 0.517, 22.026], [3.281, 9.298, 19.931], [0.841, 2.266, 22.308], [3.301, 2.284, 19.913], [7.093, 5.752, 18.417], [5.855, 2.375, 20.161], [9.973, 9.263, 23.779], [8.678, 7.513, 23.405], [9.669, 4.026, 19.681], [7.531, 2.264, 23.827], [4.389, 0.551, 19.734], [4.386, 7.538, 19.716], [0.84, 9.266, 22.307], [1.852, 5.755, 18.41], [7.204, 4.016, 22.014], [3.007, 4.009, 18.092], [8.246, 4.01, 18.102], [5.732, 3.912, 17.98], [7.201, 7.514, 22.021], [3.426, 4.016, 23.415], [9.973, 5.764, 23.776], [8.677, 4.014, 23.403], [8.532, 5.761, 19.897], [0.477, 0.515, 18.257], [4.724, 5.767, 23.79], [1.869, 5.93, 16.287], [2.281, 5.767, 23.835], [4.449, 3.996, 19.631], [0.476, 7.565, 18.2], [5.859, 5.7, 20.076], [4.726, 9.269, 23.785], [6.087, 5.764, 22.312], [5.976, 3.51, 15.663], [8.333, 0.41, 18.123], [10.261, 0.56, 16.059], [8.038, 5.067, 13.881], [5.798, 0.618, 18.354], [7.671, 7.713, 14.457], [0.439, 7.594, 16.004], [3.108, 0.591, 15.872], [4.352, 7.221, 15.821], [7.36, 1.852, 16.259], [8.564, 2.242, 19.927], [4.896, 8.457, 11.687], [0.4, 4.091, 15.379], [8.173, 7.53, 18.124], [6.705, 5.731, 16.039], [6.26, 2.461, 11.261]]}, "structure_after_r2SCAN": {"cell_angstrom": [10.5, 10.5, 29.0], "elements": "Si Si O O Si O Si O Si Si O O O O O O Si O O Si O O Si O O O O O Si O O O O Si O O Si Si O O Si O Si Si O O Si Si O O O O O O Si O O O O O O O Si O O Si O Si Si O O Si O O O Hf Hf O Hf Hf O Hf Hf O O O O O O Hf O O O O O O O O O Hf Hf O O O Hf Hf O O O Hf O O O O Hf O Hf O O Hf Hf O Hf Hf Hf Hf O O O O O Hf O Hf O O O O O Hf O O O Hf Ca O Ca O O O Ca Ca Ra O O Ca Ra O O Ca", "tags": "1010111100011110001000011011000000011001111000111010100111000110000100011122122211121221221112212221211211121222212111221211212111222211212111221111111111111111", "positions_angstrom": [[9.884, 4.954, 10.493], [3.743, 7.962, 6.2], [9.469, 9.015, 10.531], [6.683, 7.696, 8.095], [8.413, 6.41, 14.619], [1.298, 7.941, 9.496], [8.854, 4.269, 12.455], [2.704, 5.632, 9.252], [7.82, 4.75, 7.253], [2.595, 2.684, 7.53], [5.491, 1.182, 6.366], [7.536, 10.901, 13.656], [5.445, 9.142, 13.742], [5.922, 4.095, 12.555], [6.93, 9.725, 9.656], [7.615, 5.301, 8.772], [2.109, 6.927, 8.51], [10.08, 1.79, 8.366], [6.133, 6.429, 10.592], [6.416, 6.373, 8.98], [4.412, 10.348, 8.329], [3.906, 3.559, 7.849], [4.159, 0.345, 6.792], [8.939, 2.721, 12.888], [10.475, 0.623, 13.339], [9.396, 4.462, 7.09], [5.642, 1.676, 14.667], [5.024, 0.323, 10.948], [6.806, 7.455, 6.483], [1.114, 6.364, 7.378], [6.284, 1.548, 8.863], [2.072, 2.208, 8.966], [2.573, 7.153, 5.348], [4.028, 4.717, 8.97], [5.128, 5.672, 8.317], [0.264, 4.028, 9.536], [10.161, 7.947, 9.555], [6.64, 1.864, 7.298], [7.368, 5.939, 6.228], [10.377, 4.865, 12.085], [7.019, 0.924, 15.18], [9.946, 6.314, 14.886], [9.716, 1.386, 12.199], [9.496, 8.738, 6.555], [3.752, 9.564, 5.9], [1.523, 3.654, 6.856], [5.254, 5.24, 11.628], [0.541, 2.42, 9.51], [4.525, 4.3, 10.448], [0.493, 5.216, 5.16], [7.316, 9.015, 12.088], [6.892, 3.44, 7.02], [8.412, 4.314, 10.885], [9.544, 8.254, 8.116], [1.056, 6.641, 5.786], [9.783, 6.459, 10.009], [8.461, 0.78, 11.256], [0.261, 1.868, 10.993], [3.296, 7.754, 7.765], [2.926, 1.389, 6.639], [8.011, 1.134, 6.9], [4.429, 6.35, 12.433], [7.085, 9.277, 13.825], [10.473, 7.84, 5.603], [5.292, 7.533, 5.868], [9.605, 1.288, 6.872], [10.063, 10.273, 6.49], [5.586, 0.212, 9.466], [0.107, 3.94, 6.152], [7.954, 8.522, 6.013], [10.096, 2.412, 5.764], [8.052, 9.75, 10.864], [6.402, 7.678, 17.592], [9.184, 9.396, 19.339], [2.664, 4.161, 21.409], [9.384, 0.66, 22.791], [7.841, 2.402, 17.9], [5.382, 7.666, 21.216], [4.137, 0.662, 22.8], [6.798, 2.412, 21.69], [2.147, 9.559, 15.754], [2.501, 9.429, 17.887], [2.509, 2.44, 17.783], [10.634, 4.164, 21.205], [1.187, 4.161, 17.503], [10.633, 0.663, 21.209], [5.433, 2.415, 23.167], [4.018, 5.897, 19.269], [5.383, 0.666, 21.213], [1.55, 5.912, 21.691], [3.694, 7.711, 17.565], [6.526, 9.439, 19.507], [1.286, 2.472, 19.515], [10.632, 7.663, 21.206], [2.663, 7.664, 21.411], [3.769, 0.627, 17.456], [10.681, 2.415, 23.165], [8.241, 9.413, 23.215], [8.24, 5.908, 23.22], [7.735, 9.396, 17.847], [6.798, 9.412, 21.693], [1.268, 5.882, 19.511], [7.096, 9.813, 15.626], [2.99, 2.412, 23.226], [10.318, 7.67, 19.111], [10.338, 0.622, 19.146], [2.192, 2.116, 15.715], [2.991, 9.413, 23.225], [1.243, 9.395, 19.558], [4.135, 7.662, 22.802], [7.912, 0.662, 21.399], [5.383, 4.17, 21.215], [2.663, 0.662, 21.412], [3.993, 9.456, 19.345], [1.55, 2.412, 21.694], [4.002, 2.402, 19.26], [7.792, 5.918, 17.876], [6.543, 2.439, 19.537], [10.682, 9.408, 23.165], [9.386, 7.659, 22.792], [10.389, 4.164, 19.078], [8.239, 2.41, 23.214], [5.123, 0.686, 19.078], [5.081, 7.683, 19.119], [1.549, 9.411, 21.694], [2.522, 5.877, 17.819], [7.913, 4.162, 21.4], [3.726, 4.161, 17.455], [8.946, 4.164, 17.556], [6.432, 4.053, 17.464], [7.909, 7.66, 21.407], [4.135, 4.162, 22.802], [10.682, 5.91, 23.162], [9.386, 4.16, 22.79], [9.246, 5.932, 19.313], [1.217, 0.663, 17.713], [5.432, 5.913, 23.177], [2.452, 6.099, 15.739], [2.99, 5.913, 23.222], [5.116, 4.138, 19.045], [1.172, 7.687, 17.63], [6.538, 5.864, 19.495], [5.434, 9.415, 23.171], [6.796, 5.91, 21.698], [6.49, 3.849, 15.154], [9.066, 0.566, 17.451], [10.886, 0.672, 15.613], [8.099, 5.214, 13.487], [6.498, 0.746, 17.576], [7.892, 7.87, 14.158], [0.986, 7.719, 15.457], [3.719, 0.559, 15.234], [4.872, 7.11, 15.32], [7.912, 2.159, 15.718], [9.261, 2.375, 19.328], [5.116, 8.422, 11.674], [1.177, 4.222, 14.673], [8.922, 7.694, 17.471], [7.392, 5.873, 15.748], [6.265, 1.841, 12.238]]}, "run_times": ["melt and quench of 2 cells with the learned potential PET-MAD, 64 runs (160 atoms): 3,443 to 6,582 s each on 4 vCPUs (AMD EPYC, Intel Xeon).", "r²SCAN relaxation, 127 runs (160 atoms): 231 to 2,718 s each on 16 vCPUs (AMD EPYC, Intel Xeon).", "HSE06 single point, 4 runs (160 atoms): 812 to 946 s each on 16 vCPUs (Intel Xeon)."]}